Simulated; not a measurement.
{"formula": "Si3N4", "space_group": "P31c", "property": "a dopant's or impurity's charge states, levels and formation energy", "of": {"defect": "Pt on Si's site", "site": ["Si", "6c", 0.082, 0.5124, 0]}, "series": ["Guests on Si's site in Si3N4 (P31c)", "Pt on Si's site in different crystals"], "results": {"r²SCAN": {"method": {"name": "r²SCAN supercell at one k-point, searched from several starting structures in PBEsol, corrected for its size, and set against HSE06's band edges, with the energies of the states that are stable or nearly so from a larger supercell of 168 atoms", "program": "VASP 6.6.1 for the supercells and the alignment of the band edges, and our DFT code for the host's permittivities, gap in HSE06 and competing phases, with our own scripts for the search, the relaxations and the size correction", "known_error": "As it's run here, against 33 measured levels of 4d and 5d metals on a site (21 in Si or Ge), this method was 0.18 eV off on average, or 14% of the gap (35% at worst), and mostly too high, where guessing mid-gap is 26% off. Any that it didn't find in the gap (5) count as at its edge. That passed our mark. The tests of the method as it's run here weren't blind: the calculation, and our rules for which values count, were refined after results on those cases had been seen, though nothing was fitted to them. Formation energies were checked only for 8 interstitial 3d metals in Si, and were 0.43 eV (16%) from measured ones on average, and mostly too low.", "formation_energies": "They are VASP's, all lowered by 0.08 eV, which is our DFT code's difference from it on single points at a charge of −1, each with its own elements. That is because VASP's PAW files here are lighter."}, "values": {"host_band_gap_in_HSE06_eV": 6.13, "stable_charges": [2, 1, 0, -1, -2, -3, -4], "further_charges_may_be_stable": true, "transition_levels": [{"charges": "+2/+1", "above_valence_band_eV": 0.58, "below_conduction_band_eV": 5.55}, {"charges": "+1/0", "above_valence_band_eV": 1.57, "below_conduction_band_eV": 4.56}, {"charges": "0/-1", "above_valence_band_eV": 2.67, "below_conduction_band_eV": 3.46}, {"charges": "-1/-2", "above_valence_band_eV": 3.79, "below_conduction_band_eV": 2.34}, {"charges": "-2/-3", "above_valence_band_eV": 4.27, "below_conduction_band_eV": 1.86}, {"charges": "-3/-4", "above_valence_band_eV": 4.61, "below_conduction_band_eV": 1.52}], "formation_energy_with_fermi_level_at_valence_band_top_eV": {"+2": 5.02, "+1": 5.61, "0": 7.17, "-1": 9.84, "-2": 13.63, "-3": 17.9, "-4": 22.52}, "formation_energy_with_fermi_level_in_mid_gap_eV": 6.77, "growth_for_these_energies": {"favours_the_defect": "most", "chemical_potentials_from_elements_at_0_K_eV": {"Pt": -0.36, "Si": -1.6}, "in_equilibrium_with": ["N₂ gas at 1000 K and 1 bar", "solid Pt₂Si from the Materials Project"]}, "unpaired_electrons": {"+2": 0, "+1": 1, "0": null, "-1": 1, "-2": 0, "-3": 1, "-4": 0}, "capture_of_a_carrier": {"charge_before": 0, "captures": "electron", "zero_phonon_line_eV": 3.46, "relaxation_energy_eV": 0.76, "mean_phonon_energy_meV": 89, "huang_rhys_factor": null, "classical_barrier_to_nonradiative_capture_eV": 2.43, "emission_peak_if_radiative_eV": 2.71, "emission_width_at_300_K_eV": 0.63}}, "bader_charges": {"method": "Bader's partition of r²SCAN's density in our DFT code, on VASP's structures and spins, in units of e. They are usually much smaller than formal charges.", "by_the_cell's_charge": {"+2": {"guest": 1.39, "atom_that_it_replaces": 3.21, "nearest_neighbours": [{"element": "N", "count": 4, "mean_charge": -1.7, "in_the_perfect_crystal": -2.41}]}, "+1": {"guest": 1.26, "atom_that_it_replaces": 3.21, "nearest_neighbours": [{"element": "N", "count": 4, "mean_charge": -1.83, "in_the_perfect_crystal": -2.41}]}, "0": {"guest": 1.1, "atom_that_it_replaces": 3.21, "nearest_neighbours": [{"element": "N", "count": 4, "mean_charge": -1.95, "in_the_perfect_crystal": -2.41}]}, "−1": {"guest": 0.86, "atom_that_it_replaces": 3.21, "nearest_neighbours": [{"element": "N", "count": 5, "mean_charge": -2.09, "in_the_perfect_crystal": -2.41}]}, "−2": {"guest": 0.54, "atom_that_it_replaces": 3.21, "nearest_neighbours": [{"element": "N", "count": 5, "mean_charge": -2.17, "in_the_perfect_crystal": -2.41}]}, "−3": {"guest": 0.02, "atom_that_it_replaces": 3.21, "nearest_neighbours": [{"element": "Si", "count": 1, "mean_charge": 3.09, "in_the_perfect_crystal": 3.21}, {"element": "N", "count": 4, "mean_charge": -2.15, "in_the_perfect_crystal": -2.41}]}, "−4": {"guest": -0.47, "atom_that_it_replaces": 3.21, "nearest_neighbours": [{"element": "Si", "count": 2, "mean_charge": 3.1, "in_the_perfect_crystal": 3.21}, {"element": "N", "count": 4, "mean_charge": -2.21, "in_the_perfect_crystal": -2.41}]}}}, "second_code": {"method": "Our DFT code repeated the stable states in r²SCAN as single points on VASP's structures and spins, with its own PAW files and its own energies of the elements. It then searched each for a lower electronic state, with the spin free and the atoms held. The structures, the band edges, any change in a larger supercell and any hydrogen-like estimate are taken from the first calculation, so those aren't checked.", "levels_above_valence_band": {"(+2/+1)": {"VASP_eV": 0.58, "dft_eV": 0.61, "difference_as_percent_of_the_gap": 0.5}, "(+1/0)": {"VASP_eV": 1.57, "dft_eV": 1.58, "difference_as_percent_of_the_gap": 0.2}, "(0/−1)": {"VASP_eV": 2.67, "dft_eV": 2.66, "difference_as_percent_of_the_gap": -0.1}, "(−1/−2)": {"VASP_eV": 3.79, "dft_eV": 3.75, "difference_as_percent_of_the_gap": -0.5}, "(−2/−3)": {"VASP_eV": 4.27, "dft_eV": 4.29, "difference_as_percent_of_the_gap": 0.3}, "(−3/−4)": {"VASP_eV": 4.61, "dft_eV": 4.58, "difference_as_percent_of_the_gap": -0.6}}, "formation_energy_from_the_elements_in_mid_gap": {"VASP_eV": 8.09, "dft_eV": 8.02, "difference_as_percent": -1.0}, "search_by_charge": {"+2": "It found no state more than 0.05 eV lower.", "+1": "It found no state more than 0.05 eV lower.", "0": "It found no state more than 0.05 eV lower.", "−1": "It found no state more than 0.05 eV lower.", "−2": "It found no state more than 0.05 eV lower.", "−3": "It found no state more than 0.05 eV lower.", "−4": "It found no state more than 0.05 eV lower."}}, "g0w0": {"method": "Our DFT code ran G₀W₀ from r²SCAN, without spin–orbit coupling, on the host's own cell, with a k-mesh of 3×2×2, and on the defect's closed shells, with the supercell's 84 sites and one k-point. A closed shell's quasiparticle gives the level with the atoms held, and our own code corrects that for the cell's size, taking its charge as a point. VASP's energy of the relaxation that follows is added where an electron leaves, and subtracted where one arrives. A level that takes several electrons at once is the mean of its steps. These levels weren't converged in the cell's size or checked against measurements, and a d or f level can depend strongly on the functional from which G₀W₀ starts.", "host's_gap_eV": 6.94, "levels": {"(+2/+1)": {"r²SCAN's_level_as_percent_of_HSE06's_gap": 9, "G₀W₀'s_level_above_its_valence_band_eV": 0.6, "as_percent_of_its_gap": 9, "steps": [{"from_charge": 2, "to_charge": 1, "G₀W₀'s_level_with_the_atoms_held_eV": 1.2, "r²SCAN's_relaxation_energy_eV": 0.63, "change_in_a_larger_supercell_eV": 0.03}]}, "(+1/0)": {"r²SCAN's_level_as_percent_of_HSE06's_gap": 26, "G₀W₀'s_level_above_its_valence_band_eV": 1.69, "as_percent_of_its_gap": 24, "steps": [{"from_charge": 0, "to_charge": 1, "G₀W₀'s_level_with_the_atoms_held_eV": 1.09, "r²SCAN's_relaxation_energy_eV": 0.6}]}, "(0/−1)": {"r²SCAN's_level_as_percent_of_HSE06's_gap": 43, "G₀W₀'s_level_above_its_valence_band_eV": 2.79, "as_percent_of_its_gap": 40, "steps": [{"from_charge": 0, "to_charge": -1, "G₀W₀'s_level_with_the_atoms_held_eV": 3.57, "r²SCAN's_relaxation_energy_eV": 0.76, "change_in_a_larger_supercell_eV": -0.03}]}, "(−1/−2)": {"r²SCAN's_level_as_percent_of_HSE06's_gap": 62, "G₀W₀'s_level_above_its_valence_band_eV": 3.97, "as_percent_of_its_gap": 57, "steps": [{"from_charge": -2, "to_charge": -1, "G₀W₀'s_level_with_the_atoms_held_eV": 3.17, "r²SCAN's_relaxation_energy_eV": 0.85, "change_in_a_larger_supercell_eV": -0.05}]}, "(−2/−3)": {"r²SCAN's_level_as_percent_of_HSE06's_gap": 70, "G₀W₀'s_level_above_its_valence_band_eV": 4.54, "as_percent_of_its_gap": 65, "steps": [{"from_charge": -2, "to_charge": -3, "G₀W₀'s_level_with_the_atoms_held_eV": 6.52, "r²SCAN's_relaxation_energy_eV": 2.11, "change_in_a_larger_supercell_eV": 0.13}]}, "(−3/−4)": {"r²SCAN's_level_as_percent_of_HSE06's_gap": 75, "G₀W₀'s_level_above_its_valence_band_eV": 4.83, "as_percent_of_its_gap": 70, "steps": [{"from_charge": -4, "to_charge": -3, "G₀W₀'s_level_with_the_atoms_held_eV": 3.96, "r²SCAN's_relaxation_energy_eV": 0.92, "change_in_a_larger_supercell_eV": -0.05}]}}}}, "HSE06": {"method": {"name": "HSE06 supercell at one k-point, with the atoms relaxed from where r²SCAN left them after a search in PBEsol, and corrected for its size, with r²SCAN's changes of energy in a larger supercell of 168 atoms", "program": "Our DFT code, after the semilocal runs in VASP 6.6.1, with our own scripts for the search, the relaxations and the size correction", "known_error": "As it's run here, against 33 measured levels of 4d and 5d metals on a site (21 in Si or Ge), this method was 0.12 eV off on average, or 10% of the gap (32% at worst), and mostly too high, where guessing mid-gap is 26% off. Any that it didn't find in the gap (6) count as at its edge. That passed our mark. The tests of the method as it's run here weren't blind: the calculation, and our rules for which values count, were refined after results on those cases had been seen, though nothing was fitted to them."}, "values": {"host_band_gap_eV": 6.13, "stable_charges": [2, 1, 0, -1, -2, -3, -4], "further_charges_may_be_stable": true, "transition_levels": [{"charges": "+2/+1", "above_valence_band_eV": 0.27, "below_conduction_band_eV": 5.86}, {"charges": "+1/0", "above_valence_band_eV": 1.25, "below_conduction_band_eV": 4.88}, {"charges": "0/-1", "above_valence_band_eV": 2.48, "below_conduction_band_eV": 3.66}, {"charges": "-1/-2", "above_valence_band_eV": 3.59, "below_conduction_band_eV": 2.54}, {"charges": "-2/-3", "above_valence_band_eV": 4.34, "below_conduction_band_eV": 1.79}, {"charges": "-3/-4", "above_valence_band_eV": 4.56, "below_conduction_band_eV": 1.57}], "capture_of_a_carrier": {"charge_before": -2, "captures": "hole", "zero_phonon_line_eV": 3.59, "relaxation_energy_eV": 0.83, "mean_phonon_energy_meV": 78, "huang_rhys_factor": 10.6, "classical_barrier_to_nonradiative_capture_eV": 2.31, "emission_peak_if_radiative_eV": 2.76, "emission_width_at_300_K_eV": 0.63}}}, "DD-RSH-CAM": {"method": {"name": "DD-RSH-CAM supercell at one k-point, with the atoms relaxed from where r²SCAN left them after a search in PBEsol, and corrected for its size, with r²SCAN's changes of energy in a larger supercell of 168 atoms", "program": "Our DFT code, after the semilocal runs in VASP 6.6.1, with our own scripts for the search, the relaxations and the size correction", "known_error": "As it's run here, against 31 measured levels of 4d and 5d metals on a site (21 in Si or Ge), this method was 0.17 eV off on average, or 13% of the gap (32% at worst), and mostly too high, where guessing mid-gap is 25% off. Any that it didn't find in the gap (6) count as at its edge. That passed our mark. It gave no value for 2 more. The tests of the method as it's run here weren't blind: the calculation, and our rules for which values count, were refined after results on those cases had been seen, though nothing was fitted to them."}, "values": {"host_band_gap_eV": 7.26, "stable_charges": [2, 1, 0, -1, -2, -3, -4], "further_charges_may_be_stable": true, "transition_levels": [{"charges": "+2/+1", "above_valence_band_eV": 0.7, "below_conduction_band_eV": 6.56}, {"charges": "+1/0", "above_valence_band_eV": 1.77, "below_conduction_band_eV": 5.49}, {"charges": "0/-1", "above_valence_band_eV": 2.96, "below_conduction_band_eV": 4.3}, {"charges": "-1/-2", "above_valence_band_eV": 4.24, "below_conduction_band_eV": 3.02}, {"charges": "-2/-3", "above_valence_band_eV": 5.06, "below_conduction_band_eV": 2.2}, {"charges": "-3/-4", "above_valence_band_eV": 5.39, "below_conduction_band_eV": 1.87}], "capture_of_a_carrier": {"charge_before": -2, "captures": "hole", "zero_phonon_line_eV": 4.24, "relaxation_energy_eV": 0.86, "mean_phonon_energy_meV": 80, "huang_rhys_factor": 10.8, "classical_barrier_to_nonradiative_capture_eV": 3.31, "emission_peak_if_radiative_eV": 3.38, "emission_width_at_300_K_eV": 0.65}}}}, "agreement": "The functionals r²SCAN, HSE06 and DD-RSH-CAM agree that this defect can turn positive (a donor level) or negative (an acceptor level), and that it is stable at a charge of +2, +1, 0, −1, −2, −3 and −4. A level counts here however deep it is, and needn't dope the crystal. Further charges may be stable in each. Of the levels that can be compared, (+2/+1) differs most: r²SCAN, HSE06 and DD-RSH-CAM put it 9%, 4% and 10% of the way up their gaps, and differ by 6% of the gap. These results aren't independent: the hybrids start from r²SCAN's structures and spins, or from each other's, and try no other charge, and r²SCAN takes HSE06's band edges.", "formation_energy_from_the_elements_in_mid_gap": {"about": "The guest comes from its element at 0 K, and any atom that it replaces returns to its own, so no compound limits their chemical potentials. The Fermi level is in the middle of HSE06's gap, and each method has its own lowest charge there. The elements have r²SCAN's structures and magnetic orders in each method, but for weak moments and moves worth under 0.05 eV, and any change that r²SCAN found in a larger supercell is added in each. Unless it's noted otherwise, the r²SCAN and rev-vdW-DF2 values are VASP's, shifted by our DFT code's difference from it on single points in r²SCAN. The HSE06 value comes from the same code and supercells as its levels, with no dispersion forces. The rev-vdW-DF2 value comes from single points in VASP on r²SCAN's structures and spins, at each charge within 0.5 eV of the lowest in r²SCAN. HSE06's and rev-vdW-DF2's formation energies haven't been checked against measurements. HSE06's value rests on elemental Pt, and a hybrid is poorly suited to a metal with partly filled d bands.", "r²SCAN": {"program": "VASP, shifted towards our DFT code", "charge": -1, "energy_eV": 8.02}, "HSE06": {"program": "our DFT code", "charge": -1, "energy_eV": 7.73, "by_charge_with_fermi_level_at_valence_band_top_eV": {"+2": 6.79, "+1": 7.07, "0": 8.32, "−1": 10.8, "−2": 14.39, "−3": 18.73, "−4": 23.29}}, "rev-vdW-DF2": {"program": "VASP, shifted towards our DFT code", "charge": -1, "energy_eV": 7.74}, "agreement": {"on_the_sign": "they agree", "spread_eV": 0.29, "spread_as_percent_of_the_mean_size": 4}}, "explaining_quantities": {"about": "These are for the first supercell, and the charges that came out stable, except those whose energy is only an estimate. Each functional relaxes from the last one's structure, and stops once it's predicted to gain under 8 meV more (16 in r²SCAN, after its first step), so distances may be a few hundredths of an Å off its own minimum, or still the last one's. One k-point can split bonds that should be equal, by as much as 6% for a soft centre in a narrow gap, and so a splitting of that size doesn't show a real distortion. A guest's move off its site may be false too. Orbitals are Kohn–Sham ones at the supercell's one k-point, which misses the band edges, and count from that functional's own valence-band top with no correction for the cell's charge, so they aren't transition levels. The nearest atoms needn't all be bonded.", "host_band_edges_on_r²SCAN's_structure_with_the_mean_potentials_aligned": {"r²SCAN": {"valence_band_top_eV": 0.0, "conduction_band_bottom_eV": 5.33}, "HSE06": {"valence_band_top_eV": -0.71, "conduction_band_bottom_eV": 5.42}}, "host_static_permittivity_in_r²SCAN_principal_values": [7.6, 7.8, 7.8], "r²SCAN": {"moments_and_shares": "within VASP's atomic spheres", "nearest_atoms_of_the_replaced_atom_Å": {"N": [1.73, 1.74, 1.74, 1.75]}, "by_charge": {"+2": {"nearest_atoms_Å": {"N": [1.85, 1.89, 1.91, 2.03, 2.31]}, "guest_off_its_site_Å": 0.31, "largest_move_of_a_host_atom_Å": 0.27, "the_cell's_moment_μB": 0, "highest_filled_orbital": {"eV": -0.21, "percent_on_the_guest": 1}, "lowest_empty_orbital": {"eV": 0.62, "percent_on_the_guest": 48}}, "+1": {"nearest_atoms_Å": {"N": [1.87, 1.96, 1.98, 2.04, 2.3]}, "guest_off_its_site_Å": 0.34, "largest_move_of_a_host_atom_Å": 0.33, "the_cell's_moment_μB": 1, "moment_on_the_guest_μB": 0.39, "highest_filled_orbital": {"eV": 0.37, "percent_on_the_guest": 43}, "lowest_empty_orbital": {"eV": 1.14, "percent_on_the_guest": 50}}, "0": {"is_settled": false, "nearest_atoms_Å": {"N": [1.88, 2.01, 2.05, 2.07, 2.29]}, "guest_off_its_site_Å": 0.39, "largest_move_of_a_host_atom_Å": 0.42, "the_cell's_moment_μB": 0, "highest_filled_orbital": {"eV": 1.0, "percent_on_the_guest": 48}, "lowest_empty_orbital": {"eV": 1.92, "percent_on_the_guest": 55}}, "-1": {"nearest_atoms_Å": {"N": [2.01, 2.05, 2.07, 2.13, 2.26]}, "guest_off_its_site_Å": 0.39, "largest_move_of_a_host_atom_Å": 0.54, "the_cell's_moment_μB": 1, "moment_on_the_guest_μB": 0.48, "highest_filled_orbital": {"eV": 1.53, "percent_on_the_guest": 56}, "lowest_empty_orbital": {"eV": 2.6, "percent_on_the_guest": 62}}, "-2": {"nearest_atoms_Å": {"N": [2.03, 2.08, 2.08, 2.26, 2.35]}, "guest_off_its_site_Å": 0.5, "largest_move_of_a_host_atom_Å": 0.64, "the_cell's_moment_μB": 0, "highest_filled_orbital": {"eV": 2.26, "percent_on_the_guest": 62}, "lowest_empty_orbital": {"eV": 3.92, "percent_on_the_guest": 61}}, "-3": {"nearest_atoms_Å": {"N": [2.05, 2.07, 2.2, 2.29], "Si": [2.31]}, "guest_off_its_site_Å": 0.64, "largest_move_of_a_host_atom_Å": 1.06, "the_cell's_moment_μB": 1, "moment_on_the_guest_μB": 0.5, "highest_filled_orbital": {"eV": 1.78, "percent_on_the_guest": 53}, "lowest_empty_orbital": {"eV": 2.84, "percent_on_the_guest": 62}}, "-4": {"nearest_atoms_Å": {"N": [2.06, 2.18, 2.24, 2.4], "Si": [2.31, 2.32]}, "guest_off_its_site_Å": 0.78, "largest_move_of_a_host_atom_Å": 1.18, "the_cell's_moment_μB": 0, "highest_filled_orbital": {"eV": 2.09, "percent_on_the_guest": 51}, "lowest_empty_orbital": {"eV": 5.41, "percent_on_the_guest": 43}}}}, "HSE06": {"moments_and_shares": "Hirshfeld's and Voronoi's, in our DFT code", "nearest_atoms_of_the_replaced_atom_Å": {"N": [1.73, 1.74, 1.74, 1.75]}, "by_charge": {"+2": {"nearest_atoms_Å": {"N": [1.83, 1.87, 1.89, 2.01, 2.26]}, "guest_off_its_site_Å": 0.33, "largest_move_of_a_host_atom_Å": 0.29, "the_cell's_moment_μB": 0, "highest_filled_orbital": {"eV": -0.21, "percent_on_the_guest": 0}, "lowest_empty_orbital": {"eV": 1.55, "percent_on_the_guest": 34}}, "+1": {"nearest_atoms_Å": {"N": [1.84, 1.94, 1.95, 2.02, 2.26]}, "guest_off_its_site_Å": 0.35, "largest_move_of_a_host_atom_Å": 0.3, "the_cell's_moment_μB": 1, "moment_on_the_guest_μB": 0.4, "highest_filled_orbital": {"eV": 0.35, "percent_on_the_guest": 28}, "lowest_empty_orbital": {"eV": 2.06, "percent_on_the_guest": 36}}, "0": {"nearest_atoms_Å": {"N": [1.85, 1.99, 2.03, 2.04, 2.25]}, "guest_off_its_site_Å": 0.39, "largest_move_of_a_host_atom_Å": 0.39, "the_cell's_moment_μB": 0, "highest_filled_orbital": {"eV": 0.96, "percent_on_the_guest": 31}, "lowest_empty_orbital": {"eV": 2.99, "percent_on_the_guest": 41}}, "-1": {"nearest_atoms_Å": {"N": [1.98, 2.04, 2.05, 2.11, 2.23]}, "guest_off_its_site_Å": 0.39, "largest_move_of_a_host_atom_Å": 0.51, "the_cell's_moment_μB": 1, "moment_on_the_guest_μB": 0.52, "highest_filled_orbital": {"eV": 1.52, "percent_on_the_guest": 37}, "lowest_empty_orbital": {"eV": 3.65, "percent_on_the_guest": 47}}, "-2": {"nearest_atoms_Å": {"N": [2.01, 2.05, 2.06, 2.23, 2.32]}, "guest_off_its_site_Å": 0.48, "largest_move_of_a_host_atom_Å": 0.6, "the_cell's_moment_μB": 0, "highest_filled_orbital": {"eV": 2.32, "percent_on_the_guest": 46}, "lowest_empty_orbital": {"eV": 5.27, "percent_on_the_guest": 42}}, "-3": {"nearest_atoms_Å": {"N": [2.03, 2.06, 2.17, 2.27], "Si": [2.32]}, "guest_off_its_site_Å": 0.61, "largest_move_of_a_host_atom_Å": 1.01, "the_cell's_moment_μB": 1, "moment_on_the_guest_μB": 0.57, "highest_filled_orbital": {"eV": 1.89, "percent_on_the_guest": 40}, "lowest_empty_orbital": {"eV": 4.05, "percent_on_the_guest": 51}}, "-4": {"nearest_atoms_Å": {"N": [2.04, 2.16, 2.23, 2.4], "Si": [2.31, 2.31]}, "guest_off_its_site_Å": 0.78, "largest_move_of_a_host_atom_Å": 1.16, "the_cell's_moment_μB": 0, "highest_filled_orbital": {"eV": 2.2, "percent_on_the_guest": 34}, "lowest_empty_orbital": {"eV": 6.4, "percent_on_the_guest": 17}}}}, "DD-RSH-CAM": {"moments_and_shares": "Hirshfeld's and Voronoi's, in our DFT code", "nearest_atoms_of_the_replaced_atom_Å": {"N": [1.73, 1.74, 1.74, 1.75]}, "by_charge": {"+2": {"nearest_atoms_Å": {"N": [1.82, 1.86, 1.88, 2.01, 2.26]}, "guest_off_its_site_Å": 0.33, "largest_move_of_a_host_atom_Å": 0.29, "the_cell's_moment_μB": 0, "highest_filled_orbital": {"eV": -0.21, "percent_on_the_guest": 0}, "lowest_empty_orbital": {"eV": 2.6, "percent_on_the_guest": 34}}, "+1": {"nearest_atoms_Å": {"N": [1.84, 1.94, 1.94, 2.02, 2.25]}, "guest_off_its_site_Å": 0.34, "largest_move_of_a_host_atom_Å": 0.3, "the_cell's_moment_μB": 1, "moment_on_the_guest_μB": 0.4, "highest_filled_orbital": {"eV": 0.22, "percent_on_the_guest": 25}, "lowest_empty_orbital": {"eV": 3.17, "percent_on_the_guest": 36}}, "0": {"nearest_atoms_Å": {"N": [1.85, 1.99, 2.03, 2.04, 2.25]}, "guest_off_its_site_Å": 0.38, "largest_move_of_a_host_atom_Å": 0.38, "the_cell's_moment_μB": 0, "highest_filled_orbital": {"eV": 0.92, "percent_on_the_guest": 29}, "lowest_empty_orbital": {"eV": 4.1, "percent_on_the_guest": 41}}, "-1": {"nearest_atoms_Å": {"N": [1.97, 2.04, 2.05, 2.11, 2.23]}, "guest_off_its_site_Å": 0.38, "largest_move_of_a_host_atom_Å": 0.5, "the_cell's_moment_μB": 1, "moment_on_the_guest_μB": 0.56, "highest_filled_orbital": {"eV": 1.48, "percent_on_the_guest": 34}, "lowest_empty_orbital": {"eV": 4.93, "percent_on_the_guest": 48}}, "-2": {"nearest_atoms_Å": {"N": [2.0, 2.05, 2.06, 2.24, 2.34]}, "guest_off_its_site_Å": 0.47, "largest_move_of_a_host_atom_Å": 0.58, "the_cell's_moment_μB": 0, "highest_filled_orbital": {"eV": 2.31, "percent_on_the_guest": 45}, "lowest_empty_orbital": {"eV": 6.53, "percent_on_the_guest": 40}}, "-3": {"nearest_atoms_Å": {"N": [2.02, 2.08, 2.21, 2.28], "Si": [2.32]}, "guest_off_its_site_Å": 0.62, "largest_move_of_a_host_atom_Å": 0.98, "the_cell's_moment_μB": 1, "moment_on_the_guest_μB": 0.62, "highest_filled_orbital": {"eV": 1.76, "percent_on_the_guest": 36}, "lowest_empty_orbital": {"eV": 5.41, "percent_on_the_guest": 54}}, "-4": {"nearest_atoms_Å": {"N": [2.04, 2.16, 2.25, 2.44], "Si": [2.31, 2.31]}, "guest_off_its_site_Å": 0.79, "largest_move_of_a_host_atom_Å": 1.15, "the_cell's_moment_μB": 0, "highest_filled_orbital": {"eV": 2.29, "percent_on_the_guest": 34}, "lowest_empty_orbital": {"eV": 7.53, "percent_on_the_guest": 14}}}}}, "structure": {"host": {"relaxed_in": "r²SCAN", "relaxed_by": "our DFT code", "cell": {"a": 7.753, "c": 5.62}, "sites": [["Si", "6c", 0.082, 0.5124, 0], ["Si", "6c", 0.0863, 0.8328, 0.2922], ["N", "2a", 0, 0, 0.2929], ["N", "2b", "1/3", "2/3", 0.9444], ["N", "6c", 0.0034, 0.6852, 0.0387], ["N", "6c", 0.0456, 0.3902, 0.2727]], "starting_structure": "a calculated one from the Materials Project"}, "defect_in_r²SCAN": {"supercell_vectors_Å": [[3.876, -6.714, 5.62], [-7.753, 0.0, 5.62], [-3.876, -6.714, -5.62]], "the_16_nearest_atoms_from_the_guest_by_charge_Å": {"+2": [["N", 1.23, 1.35, -0.3], ["N", -0.08, -0.73, 1.75], ["N", -0.67, -1.11, -1.4], ["N", -1.53, 1.32, 0.23], ["N", 2.04, -1.07, 0.18], ["Si", 1.42, -1.67, 1.75], ["Si", 2.77, 0.56, 0.04], ["Si", -0.56, -2.85, -1.17], ["Si", 0.85, 3.04, 0.07], ["Si", -1.3, -0.41, -2.89], ["Si", -1.48, 2.29, 1.68], ["Si", -2.48, 1.7, -1.17], ["Si", -1.31, -0.39, 2.94], ["N", -1.58, 1.26, -2.58], ["Si", 2.35, -2.19, -1.19], ["N", 0.04, 3.12, 1.58]], "+1": [["N", 1.23, 1.37, -0.32], ["N", -0.8, -1.21, -1.32], ["N", -0.2, -0.93, 1.73], ["N", -1.54, 1.31, 0.24], ["N", 2.01, -1.1, 0.21], ["Si", 2.72, 0.54, 0.05], ["Si", 1.33, -1.72, 1.76], ["Si", 0.82, 3.01, 0.09], ["Si", -1.32, -0.48, -2.81], ["Si", -0.63, -2.89, -1.12], ["Si", -1.51, 2.24, 1.69], ["Si", -2.51, 1.65, -1.13], ["N", -1.62, 1.2, -2.55], ["Si", -1.34, -0.48, 2.93], ["Si", 2.3, -2.23, -1.14], ["N", 0.01, 3.08, 1.6]], "0, not settled": [["N", 1.22, 1.39, -0.34], ["N", -0.93, -1.28, -1.24], ["N", -1.57, 1.3, 0.25], ["N", -0.32, -1.1, 1.72], ["N", 1.97, -1.14, 0.24], ["Si", 2.65, 0.5, 0.06], ["Si", 1.23, -1.76, 1.78], ["Si", 0.78, 2.98, 0.11], ["Si", -1.37, -0.55, -2.74], ["Si", -1.55, 2.19, 1.7], ["Si", -0.71, -2.93, -1.08], ["Si", -2.56, 1.6, -1.1], ["N", -1.69, 1.14, -2.52], ["Si", -1.38, -0.56, 2.91], ["Si", 2.23, -2.28, -1.11], ["N", -0.05, 3.05, 1.62]], "-1": [["N", 1.21, 1.38, -0.81], ["N", -1.61, 1.28, 0.09], ["N", -0.35, -1.19, 1.65], ["N", -0.76, -1.24, -1.55], ["N", 1.96, -1.14, 0.07], ["Si", 2.58, 0.54, -0.18], ["Si", 1.23, -1.76, 1.61], ["Si", 0.79, 2.88, -0.16], ["Si", -1.54, 2.18, 1.51], ["Si", -1.38, -0.55, 2.77], ["Si", -0.69, -2.88, -1.31], ["Si", -2.53, 1.6, -1.28], ["Si", -1.33, -0.54, -2.96], ["N", -0.02, 3.02, 1.39], ["N", -1.68, 1.15, -2.73], ["Si", 2.22, -2.25, -1.29]], "-2": [["N", 1.14, 1.34, -1.01], ["N", -1.66, 1.24, -0.04], ["N", -0.45, -1.35, 1.52], ["N", 1.93, -1.18, -0.06], ["N", -0.73, -1.31, -1.8], ["Si", 2.48, 0.51, -0.33], ["Si", 1.16, -1.78, 1.45], ["Si", 0.73, 2.82, -0.31], ["Si", -1.58, 2.14, 1.36], ["Si", -1.43, -0.59, 2.61], ["N", -0.1, 3.04, 1.23], ["Si", -2.57, 1.56, -1.43], ["Si", -0.75, -2.91, -1.5], ["Si", 2.14, -2.28, -1.44], ["N", -1.7, 1.13, 2.77], ["Si", -1.37, -0.58, -3.11]], "-3": [["N", 0.16, -1.59, 1.29], ["N", -1.17, 1.65, -0.4], ["N", 1.52, 1.3, -0.91], ["N", -0.11, -1.06, -2.03], ["Si", -0.79, -0.33, 2.15], ["Si", 1.85, -1.65, 1.06], ["Si", -1.07, 2.39, 1.08], ["N", 2.78, -1.13, -0.34], ["N", -1.25, 1.39, 2.47], ["Si", 3.01, 0.59, -0.58], ["Si", 1.22, 2.91, -0.57], ["Si", -0.14, -2.69, -1.83], ["N", -2.41, -1.01, 1.97], ["Si", -2.04, 1.83, -1.79], ["N", 0.44, 3.24, 0.96], ["N", -0.96, -3.32, -0.44]], "-4": [["N", -0.19, -1.61, 1.27], ["N", 1.31, 1.35, -1.09], ["N", -1.5, 1.6, -0.5], ["Si", 1.52, -1.49, 0.88], ["Si", -1.06, -0.31, 2.03], ["N", -0.39, -0.99, -2.15], ["Si", -1.34, 2.41, 0.92], ["Si", 2.77, 0.62, -0.72], ["N", 2.66, -1.1, -0.49], ["N", -1.5, 1.43, 2.33], ["Si", 0.98, 2.94, -0.72], ["Si", -0.41, -2.62, -1.96], ["N", 0.18, 3.28, 0.81], ["N", -2.69, -0.97, 1.85], ["Si", -2.3, 1.85, -1.89], ["N", 2.47, -1.04, 2.29]]}}}, "notes": {"on all the methods": ["Charges from +2 to −4 were calculated, in a supercell of 84 atoms whose images lie 9.6 Å apart. There, at one mean-value k-point, away from Γ, VASP relaxed 154 defect structures with PBEsol, and then, with r²SCAN, the best at each charge that the defect held. A relaxation stops, often at its first step in the second functional, once it is predicted to gain under 4 meV more in the first or 8 meV in the second (16 after its first step), and that gain is counted. One that runs out of steps may have up to 50 meV left. The size correction (after Kumagai and Oba) uses a static permittivity of 7.6 to 7.8 by axis. Of the structures in PBEsol, 60 began from random distortions on the reported site, at charges of +2, +1, 0, −1, −2, −3 and −4. Where PBEsol left other forms near the best there, the lowest few were relaxed in r²SCAN too. Last, five in PBEsol began from the best structure of a nearby charge. That stage found no clearly lower state that is counted. Each of two sites of Si had its own search through the charges. The numbers here are for the site Si1, on which the defect costs least in r²SCAN, to within 0.1 eV, in mid-gap.", "The levels on the other site are only for information, and are from r²SCAN's energies in the first supercell, counted from HSE06's valence-band top. On Si2 it costs 0.43 eV more in mid-gap, and has (+2/+1) at 0.37 eV; (+1/0) at 1.31 eV; (0/−1) at 2.39 eV; (−1/−2) at 3.36 eV; (−2/−3) at 4.26 eV; (−3/−4) at 4.48 eV.", "An electron that might trap itself beside it wasn't sought.", "Only the nearest neighbours are listed, so longer bonds may be left out.", "An element's sites are numbered in the order in which the structure lists them.", "Every value leaves out spin–orbit coupling, which in r²SCAN hardly changes the host's gap. It is strong in the 5d shell of Pt, so any level or spin that involves that shell is less sure.", "The host was relaxed with its symmetry kept. On a coarser k-mesh that both codes took, VASP's gap with the supercell's PAW files differs from our DFT code's in HSE06 by +0.006 eV (+0.1%), and in DD-RSH-CAM by +0.043 eV (+0.6%). The conduction-band bottom is set by our DFT code's gap, so depths below it from VASP's cells would change by as much against VASP's own.", "DD-RSH-CAM's share of exact exchange comes from the electronic permittivity in r²SCAN, and wasn't made self-consistent. Fitted to the screening in the random-phase approximation on r²SCAN's bands, its inverse range is 1.46 Å⁻¹.", "The search can still miss a lower structure. In 91 settled defects of a random sample, twelve further random starting structures at each charge that they held lowered the least energy at some Fermi level by over 0.1 eV in 11, in r²SCAN's first supercell. The median of those falls was 0.4 eV (17% of the gap), and the largest 1.9 eV. Counting unstable charges too, 27 of 424 states fell by over 0.1 eV. This record's values include no such further random structures.", "To scale any error here, 0.1 eV is 1.6% of this crystal's gap in HSE06. The tests and other runs of ours that the methods' notes cite mostly used earlier builds of the programs."], "on r²SCAN": ["Aligned by the mean electrostatic potential, HSE06's valence-band top lies 0.71 eV below r²SCAN's, and its conduction-band bottom 0.09 eV above r²SCAN's, whose gap is 5.33 eV with the supercell's settings. Unless it is said below, a deep level stays put while those edges move, so its depth changes by that edge's shift.", "With r²SCAN, VASP also relaxed the states that are stable or nearly so in a larger supercell, of 168 atoms whose images lie 13.4 Å apart, and corrected them likewise. That changed their energies by −0.05 eV at +2, −0.02 eV at +1, −0.02 eV at 0, −0.05 eV at −1, −0.10 eV at −2, +0.03 eV at −3 and −0.02 eV at −4. The results include those changes, while the structures and the relaxation that follows a capture are the first cell's. Any other charge takes the change of the nearest one that was repeated. Counting from the valence-band top, the first cell alone gave (+2/+1) at 0.55 eV; (+1/0) at 1.57 eV; (0/−1) at 2.70 eV; (−1/−2) at 3.84 eV; (−2/−3) at 4.14 eV; (−3/−4) at 4.66 eV. A still larger cell might move (−2/−3) by up to as much again, either way.", "At a charge of 0, it has 4 N at 1.88 to 2.07 Å, where Si had 4 N at 1.74 Å, and lies 0.4 Å off the site. At a charge of −1, with one unpaired electron and 59% of the atoms' spin on one Pt, it has 5 N at 2.01 to 2.26 Å, where Si had 4 N at 1.74 Å, and lies 0.4 Å off the site. At a charge of +1, with one unpaired electron and 68% of the atoms' spin on one Pt and one N, it has 4 N at 1.87 to 2.04 Å, where Si had 4 N at 1.74 Å, and lies 0.3 Å off the site. At a charge of +2, it has 4 N at 1.85 to 2.03 Å, where Si had 4 N at 1.74 Å, and lies 0.3 Å off the site. At a charge of −2, it has 5 N at 2.03 to 2.35 Å, where Si had 4 N at 1.74 Å, and lies 0.5 Å off the site.", "At a charge of 0 the defect can capture an electron from the conduction-band bottom, which frees 3.46 eV. The atoms then move, by 3.3 amu^½ Å in mass-weighted distance, and give 0.76 eV to phonons, so the emission peaks at 2.71 eV. Of that relaxation, 0.23 eV is the correction for the cell's size, mostly for the ions' polarisation beyond it. The motion and its forces are only those within the cell. By the forces that set off that motion, the phonons' mean energy is 89 meV. That makes the band 0.61 eV wide at half its height in the cold, and 0.63 eV at 300 K. The two states' parabolas cross 2.4 eV up, which is the classical barrier to capture without light. Any error in HSE06's gap passes into these energies. Stiff modes rule the phonons' mean energy, and far softer ones the atoms' motion, so that Huang–Rhys factor can't be trusted. This isn't the light of a transition within Pt's own d or f shells, which wasn't calculated. The electron is taken from its band's edge, though by this method it first traps itself in this crystal, by 0.35 eV, which would lower the zero-phonon line by as much. In our tests of an earlier version of this method in GaN, emission peaks were 0.15 to 0.9 eV too low, or 4 to 26% of its gap.", "Where Pt has a partly filled d or f shell, its levels are less sure, since r²SCAN misplaces such a shell. The spin isn't settled, since in the first supercell, with two unpaired electrons the charge of 0 lies only about 0.11 eV higher than with none. The search stops at a charge of −4, though the defect may have room for more electrons. So a level may be missing, and the formation energy too high where the Fermi level is high.", "N₂ is taken as no richer than at 1000 K and 1 bar, and all else is at 0 K. With the Fermi level less than 0.50 eV below the conduction-band bottom its energy is below zero, so it would form until it had pushed the Fermi level back.", "The size correction reaches 3.5 eV in the first supercell, so the energy at a charge of −3 and −4 is less sure. The level (+2/+1) lies inside r²SCAN's own valence band, and would leave the gap if it moved with that edge to HSE06's. Its structure at a charge of −3 and −4 isn't described here, and may differ by bonds that are broken or made. HSE06 often makes so wide a gap too narrow, by a few tenths of an eV or, in the widest, by over 2 eV, so levels may lie further from one edge or both than is given, and one just inside the true gap may be missed. The edges' error also passes into the formation energies of charged states, and of those with a shallow or localised carrier.", "The chemical potentials rest on energies at 0 K in r²SCAN, by our DFT code, of the elements, the host and any competing phases, each relaxed within its symmetry and searched for lower magnetic states in small cells. Those phases were picked from lists of known and predicted crystals by earlier calculations and learned potentials' estimates, so one may have been missed. Unmeasured cells that seem to be only the host with a little of the guest weren't counted."], "on HSE06": ["Our DFT code then relaxed the perfect cell and eight of the defect's structures in HSE06, on the same lattice. The perfect cell's atoms moved by up to 0.01 Å, which gained 0.01 eV, and the defect's structures were given the same moves beforehand. The valence-band top and the gap of 6.13 eV are HSE06's by our DFT code for the crystal's own cell, whose atoms were relaxed likewise, but on a k-mesh and with its symmetry kept. That hardly changed the gap.", "At each structure's end our DFT code searched for a lower electronic state, with the net spin free. The atoms were held in that search, so it can miss a state that is lower only once they have moved. For the states that count it found none more than 0.03 eV lower.", "With r²SCAN, VASP also relaxed the states that are stable or nearly so in a larger supercell, of 168 atoms whose images lie 13.4 Å apart, and corrected them likewise. That changed their energies by −0.05 eV at +2, −0.02 eV at +1, −0.02 eV at 0, −0.05 eV at −1, −0.10 eV at −2, +0.03 eV at −3 and −0.02 eV at −4. HSE06 wasn't run in that cell, and its energies at those charges are given the same changes. A still larger cell might move a level by up to as much again, either way. Any other charge takes the change of the nearest one that was repeated.", "As the Fermi level rises through the gap, the defect's charge goes from +2 to +1, then 0, then −1, then −2, then −3, then −4. (+2/+1) lies 0.27 eV above the valence-band top and 5.86 eV below the conduction-band bottom. (+1/0) lies 1.25 eV above the valence-band top and 4.88 eV below the conduction-band bottom. (0/−1) lies 2.48 eV above the valence-band top and 3.66 eV below the conduction-band bottom. (−1/−2) lies 3.59 eV above the valence-band top and 2.54 eV below the conduction-band bottom. (−2/−3) lies 4.34 eV above the valence-band top and 1.79 eV below the conduction-band bottom. (−3/−4) lies 4.56 eV above the valence-band top and 1.57 eV below the conduction-band bottom.", "Counting from the valence-band top, the study from r²SCAN's energies, in the same gap, has (+2/+1) at 0.58 eV; (+1/0) at 1.57 eV; (0/−1) at 2.67 eV; (−1/−2) at 3.79 eV; (−2/−3) at 4.27 eV; (−3/−4) at 4.61 eV.", "At a charge of 0, it has 5 N at 1.85 to 2.25 Å, where Si had 4 N at 1.74 Å, and lies 0.4 Å off the site. At a charge of +1, with one unpaired electron and 60% of the atoms' spin on one Pt and one N, it has 4 N at 1.84 to 2.02 Å, where Si had 4 N at 1.74 Å, and lies 0.3 Å off the site. At a charge of −1, with one unpaired electron and 52% of the atoms' spin on one Pt, it has 5 N at 1.98 to 2.23 Å, where Si had 4 N at 1.74 Å, and lies 0.4 Å off the site. At a charge of +2, it has 4 N at 1.83 to 2.01 Å, where Si had 4 N at 1.74 Å, and lies 0.3 Å off the site. At a charge of −2, it has 5 N at 2.01 to 2.32 Å, where Si had 4 N at 1.74 Å, and lies 0.5 Å off the site.", "The defect's own relaxation in HSE06 gained 0.06 eV at +2, 0.05 eV at +1, 0.04 eV at 0, 0.03 eV at −1, 0.04 eV at −2, 0.05 eV at −3 and 0.01 eV at −4.", "At a charge of −2 the defect can capture a hole from the valence-band top, which frees 3.59 eV. The atoms then move, by 2.3 amu^½ Å in mass-weighted distance, and give 0.83 eV to phonons, so the emission peaks at 2.76 eV. Of that relaxation, 0.24 eV is the correction for the cell's size, mostly for the ions' polarisation beyond it. The motion and its forces are only those within the cell. By the forces that set off that motion, the phonons' mean energy is 78 meV, and so the Huang–Rhys factor is 11. That makes the band 0.60 eV wide at half its height in the cold, and 0.63 eV at 300 K. The two states' parabolas cross 2.3 eV up, which is the classical barrier to capture without light. Any error in HSE06's gap passes into these energies. Stiff modes rule the phonons' mean energy, so the Huang–Rhys factor is a lower bound. This isn't the light of a transition within Pt's own d or f shells, which wasn't calculated. This hybrid's light, as it's calculated here, wasn't checked against measurement.", "Where Pt has a partly filled d or f shell, its levels are less sure, since its starting structures and spins come from semilocal functionals, and a hybrid too can misplace such a shell. That near the valence-band top, and at so high a charge, (+2/+1) may not lie in the gap at all, given the error of the correction for the cell's size. The search stops at a charge of −4, though the defect may have room for more electrons. So a level may be missing where the Fermi level is high.", "The charge −3 is stable by only 0.11 eV, which is within this method's error, so it may not be stable at all. HSE06 often makes so wide a gap too narrow, by a few tenths of an eV or, in the widest, by over 2 eV, so levels may lie further from one edge or both than is given, and one just inside the true gap may be missed."], "on DD-RSH-CAM": ["Our DFT code then relaxed the perfect cell and eight of the defect's structures in DD-RSH-CAM, on the same lattice. The perfect cell's atoms moved by up to 0.02 Å, which gained 0.04 eV, and the defect's structures were given the same moves beforehand. The valence-band top and the gap of 7.26 eV are DD-RSH-CAM's by our DFT code for the crystal's own cell, whose atoms were relaxed likewise, but on a k-mesh and with its symmetry kept. That widened the gap by 0.02 eV. DD-RSH-CAM's share of exact exchange falls from 100% at short range to 25% at long range, which is the inverse of the crystal's electronic permittivity, and is half way between at 0.3 Å.", "At each structure's end our DFT code searched for a lower electronic state, with the net spin free. The atoms were held in that search, so it can miss a state that is lower only once they have moved. For the states that count it found none more than 0.03 eV lower.", "With r²SCAN, VASP also relaxed the states that are stable or nearly so in a larger supercell, of 168 atoms whose images lie 13.4 Å apart, and corrected them likewise. That changed their energies by −0.05 eV at +2, −0.02 eV at +1, −0.02 eV at 0, −0.05 eV at −1, −0.10 eV at −2, +0.03 eV at −3 and −0.02 eV at −4. DD-RSH-CAM wasn't run in that cell, and its energies at those charges are given the same changes. A still larger cell might move a level by up to as much again, either way. Any other charge takes the change of the nearest one that was repeated.", "As the Fermi level rises through the gap, the defect's charge goes from +2 to +1, then 0, then −1, then −2, then −3, then −4. (+2/+1) lies 0.70 eV above the valence-band top and 6.56 eV below the conduction-band bottom. (+1/0) lies 1.77 eV above the valence-band top and 5.49 eV below the conduction-band bottom. (0/−1) lies 2.96 eV above the valence-band top and 4.30 eV below the conduction-band bottom. (−1/−2) lies 4.24 eV above the valence-band top and 3.02 eV below the conduction-band bottom. (−2/−3) lies 5.06 eV above the valence-band top and 2.20 eV below the conduction-band bottom. (−3/−4) lies 5.39 eV above the valence-band top and 1.87 eV below the conduction-band bottom.", "Counting from the valence-band top, the study from r²SCAN's energies, in HSE06's gap of 6.1 eV, has (+2/+1) at 0.58 eV; (+1/0) at 1.57 eV; (0/−1) at 2.67 eV; (−1/−2) at 3.79 eV; (−2/−3) at 4.27 eV; (−3/−4) at 4.61 eV. That puts (+2/+1) 5.55 eV, (+1/0) 4.56 eV, (0/−1) 3.46 eV, (−1/−2) 2.34 eV, (−2/−3) 1.86 eV and (−3/−4) 1.52 eV below HSE06's conduction-band bottom.", "At a charge of 0, it has 5 N at 1.85 to 2.25 Å, where Si had 4 N at 1.74 Å, and lies 0.4 Å off the site. At a charge of +1, with one unpaired electron and 62% of the atoms' spin on one Pt and one N, it has 4 N at 1.84 to 2.02 Å, where Si had 4 N at 1.74 Å, and lies 0.3 Å off the site. At a charge of −1, with one unpaired electron and 55% of the atoms' spin on one Pt, it has 5 N at 1.97 to 2.23 Å, where Si had 4 N at 1.74 Å, and lies 0.4 Å off the site. At a charge of +2, it has 4 N at 1.82 to 2.01 Å, where Si had 4 N at 1.74 Å, and lies 0.3 Å off the site. At a charge of −2, it has 5 N at 2.00 to 2.34 Å, where Si had 4 N at 1.74 Å, and lies 0.5 Å off the site.", "The defect's own relaxation in DD-RSH-CAM gained 0.08 eV at +2, 0.06 eV at +1, 0.05 eV at 0, 0.04 eV at −1, 0.05 eV at −2, 0.12 eV at −3 and 0.03 eV at −4.", "At a charge of −2 the defect can capture a hole from the valence-band top, which frees 4.24 eV. The atoms then move, by 2.4 amu^½ Å in mass-weighted distance, and give 0.86 eV to phonons, so the emission peaks at 3.38 eV. Of that relaxation, 0.24 eV is the correction for the cell's size, mostly for the ions' polarisation beyond it. The motion and its forces are only those within the cell. By the forces that set off that motion, the phonons' mean energy is 80 meV, and so the Huang–Rhys factor is 11. That makes the band 0.62 eV wide at half its height in the cold, and 0.65 eV at 300 K. The two states' parabolas cross 3.3 eV up, which is the classical barrier to capture without light. Any error in DD-RSH-CAM's gap passes into these energies. Stiff modes rule the phonons' mean energy, so the Huang–Rhys factor is a lower bound. This isn't the light of a transition within Pt's own d or f shells, which wasn't calculated. This hybrid's light, as it's calculated here, wasn't checked against measurement.", "Where Pt has a partly filled d or f shell, its levels are less sure, since its starting structures and spins come from semilocal functionals, and a hybrid too can misplace such a shell. The search stops at a charge of −4, though the defect may have room for more electrons. So a level may be missing where the Fermi level is high."]}, "run_times": ["HSE06 single point, with a search for lower states, in our DFT code, 2 runs (84 atoms): 182 to 444 s each on 8 vCPUs (AMD EPYC, Intel Xeon).", "HSE06 relaxation, with a search for lower states, in our DFT code, 9 runs (84 atoms): 106 to 1,097 s each on 8 vCPUs (AMD EPYC, Intel Xeon).", "HSE06 band edges of the host in our DFT code (28 atoms): 16 s on 16 vCPUs (AMD EPYC).", "HSE06 relaxation of the host's own cell in our DFT code (28 atoms): 45 s on 8 vCPUs (AMD EPYC).", "HSE06 band edges of the host in our DFT code (28 atoms): 135 s on 8 vCPUs (Intel Xeon).", "DD-RSH-CAM single point, with a search for lower states, in our DFT code, 2 runs (84 atoms): 237 to 680 s each on 8 vCPUs (AMD EPYC, Intel Xeon).", "DD-RSH-CAM relaxation, with a search for lower states, in our DFT code, 9 runs (84 atoms): 117 to 1,657 s each on 8 vCPUs (AMD EPYC, Intel Xeon).", "DD-RSH-CAM band edges of the host in our DFT code (28 atoms): 34 s on 16 vCPUs (AMD EPYC).", "DD-RSH-CAM relaxation of the host's own cell in our DFT code (28 atoms): 90 s on 8 vCPUs (AMD EPYC).", "DD-RSH-CAM band edges of the host in our DFT code (28 atoms): 92 s on 8 vCPUs (AMD EPYC).", "HSE06 single point of a reference in our DFT code, 2 runs (1 to 2 atoms): 13 to 16 s each on 8 vCPUs (AMD EPYC).", "r²SCAN single point, with a search for lower states, in our DFT code, 8 runs (84 atoms): 27 to 271 s each on 8 vCPUs (AMD EPYC, Intel Xeon).", "r²SCAN single point of a reference in our DFT code, 2 runs (1 to 2 atoms): 2 to 3 s each on 8 vCPUs (AMD EPYC).", "G₀W₀ of the host in our DFT code (28 atoms): 13 s on 16 vCPUs (AMD EPYC).", "G₀W₀ of a doped supercell in our DFT code, 4 runs (84 atoms): 53 to 79 s each on 16 vCPUs (Intel Xeon)."]}